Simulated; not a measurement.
{"series": "A free film of a compound in the phase polar orthorhombic (Pca2₁) with (001) faces, 8 layers of cations thick, at its crystal's own lattice, with 1 × (OH⁻ added on the polarisation's positive face and H⁺ added on its negative one) in the cell", "what_changes": "the compound", "about": "These values are gathered from the members' own records, and the series may have further members that aren't given here. A pair of members is compared in the methods that have both. The methods disagree on it if two put it in opposite orders, each by more than any stated margin, and it's otherwise too close to tell if one is within that margin. Signs are counted likewise. A percentage is null where the mean size is within the margin. Agreement between methods doesn't show that they're right.", "quantities": [{"quantity": "the mean surface energy of its two faces, against free H2O at 0 K, in J/m²", "methods_and_checks": ["Single points, in VASP unless another code is named, on r²SCAN+rVV10 structures that the learned potential PET-MAD searched, at 0 K with static nuclei. One-shot HSE06 is HSE06's energy and levels on r²SCAN+rVV10's orbitals, without self-consistency. It hasn't been checked against measurements. A search with twice the effort, from another seed, found a lower form, by over 0.02 J/m², in 3 of 34 films with an ending or moved ions that keep their phase. The largest gain was 0.09 J/m², or 8% of their mean surface energy. The records give the forms so found, but a film with no such start may have missed as much."], "members": [{"member": "HfO2", "r²SCAN+rVV10": 1.569, "r²SCAN": 1.37, "PBEsol": 1.267, "LDA": 1.367, "one-shot HSE06": 1.288, "HSE06": 1.284}, {"member": "ZrO2", "r²SCAN+rVV10": 1.417, "r²SCAN": 1.233, "PBEsol": 1.154, "LDA": 1.262, "one-shot HSE06": 1.182, "HSE06": 1.18}, {"member": "Hf0.5Zr0.5O2", "r²SCAN+rVV10": 1.475, "r²SCAN": 1.283, "PBEsol": 1.196, "LDA": 1.301, "one-shot HSE06": 1.219, "HSE06": 1.215}], "agreement": {"margin": 0.02, "all methods": {"on_each_member's_sign": {"agree": 3, "disagree": 0}, "on_each_pair's_order": {"agree": 3, "disagree": 0}}, "r²SCAN against r²SCAN+rVV10": {"on_each_member's_sign": {"agree": 3, "disagree": 0}, "on_each_pair's_order": {"agree": 3, "disagree": 0}, "mean_difference": -0.192, "mean_absolute_difference_as_percent_of_the_mean_size": 12.9, "mean_absolute_difference_in_changes_between_members_as_percent_of_their_mean_size": 9.9}, "PBEsol against r²SCAN+rVV10": {"on_each_member's_sign": {"agree": 3, "disagree": 0}, "on_each_pair's_order": {"agree": 3, "disagree": 0}, "mean_difference": -0.281, "mean_absolute_difference_as_percent_of_the_mean_size": 18.9, "mean_absolute_difference_in_changes_between_members_as_percent_of_their_mean_size": 25.7}, "LDA against r²SCAN+rVV10": {"on_each_member's_sign": {"agree": 3, "disagree": 0}, "on_each_pair's_order": {"agree": 3, "disagree": 0}, "mean_difference": -0.177, "mean_absolute_difference_as_percent_of_the_mean_size": 11.9, "mean_absolute_difference_in_changes_between_members_as_percent_of_their_mean_size": 30.9}, "one-shot HSE06 against r²SCAN+rVV10": {"on_each_member's_sign": {"agree": 3, "disagree": 0}, "on_each_pair's_order": {"agree": 3, "disagree": 0}, "mean_difference": -0.257, "mean_absolute_difference_as_percent_of_the_mean_size": 17.3, "mean_absolute_difference_in_changes_between_members_as_percent_of_their_mean_size": 30.3}, "HSE06 against r²SCAN+rVV10": {"on_each_member's_sign": {"agree": 3, "disagree": 0}, "on_each_pair's_order": {"agree": 3, "disagree": 0}, "mean_difference": -0.261, "mean_absolute_difference_as_percent_of_the_mean_size": 17.5, "mean_absolute_difference_in_changes_between_members_as_percent_of_their_mean_size": 31.6}}}, {"quantity": "the film's energy over the compound's usual crystal, against free H2O at 0 K, in meV per cation", "methods_and_checks": ["Single points, in VASP unless another code is named, on r²SCAN+rVV10 structures that the learned potential PET-MAD searched, at 0 K with static nuclei. One-shot HSE06 is HSE06's energy and levels on r²SCAN+rVV10's orbitals, without self-consistency. It hasn't been checked against measurements. A search with twice the effort, from another seed, found a lower form, by over 0.02 J/m², in 3 of 34 films with an ending or moved ions that keep their phase. The largest gain was 0.09 J/m², or 8% of their mean surface energy. The records give the forms so found, but a film with no such start may have missed as much."], "members": [{"member": "HfO2", "r²SCAN+rVV10": 365.6, "r²SCAN": 341.7, "PBEsol": 319.1, "LDA": 327.9, "one-shot HSE06": 335.2, "HSE06": 334.9}, {"member": "ZrO2", "r²SCAN+rVV10": 329.9, "r²SCAN": 306.8, "PBEsol": 292.5, "LDA": 303.0, "one-shot HSE06": 308.6, "HSE06": 308.4}, {"member": "Hf0.5Zr0.5O2", "r²SCAN+rVV10": 343.7, "r²SCAN": 320.1, "PBEsol": 302.6, "LDA": 312.3, "one-shot HSE06": 318.2, "HSE06": 317.9}], "agreement": {"margin": 3.0, "all methods": {"on_each_member's_sign": {"agree": 3, "disagree": 0}, "on_each_pair's_order": {"agree": 3, "disagree": 0}}, "r²SCAN against r²SCAN+rVV10": {"on_each_member's_sign": {"agree": 3, "disagree": 0}, "on_each_pair's_order": {"agree": 3, "disagree": 0}, "mean_difference": -23.5, "mean_absolute_difference_as_percent_of_the_mean_size": 6.8, "mean_absolute_difference_in_changes_between_members_as_percent_of_their_mean_size": 2.2}, "PBEsol against r²SCAN+rVV10": {"on_each_member's_sign": {"agree": 3, "disagree": 0}, "on_each_pair's_order": {"agree": 3, "disagree": 0}, "mean_difference": -41.7, "mean_absolute_difference_as_percent_of_the_mean_size": 12.0, "mean_absolute_difference_in_changes_between_members_as_percent_of_their_mean_size": 25.5}, "LDA against r²SCAN+rVV10": {"on_each_member's_sign": {"agree": 3, "disagree": 0}, "on_each_pair's_order": {"agree": 3, "disagree": 0}, "mean_difference": -32.0, "mean_absolute_difference_as_percent_of_the_mean_size": 9.2, "mean_absolute_difference_in_changes_between_members_as_percent_of_their_mean_size": 30.3}, "one-shot HSE06 against r²SCAN+rVV10": {"on_each_member's_sign": {"agree": 3, "disagree": 0}, "on_each_pair's_order": {"agree": 3, "disagree": 0}, "mean_difference": -25.7, "mean_absolute_difference_as_percent_of_the_mean_size": 7.4, "mean_absolute_difference_in_changes_between_members_as_percent_of_their_mean_size": 25.5}, "HSE06 against r²SCAN+rVV10": {"on_each_member's_sign": {"agree": 3, "disagree": 0}, "on_each_pair's_order": {"agree": 3, "disagree": 0}, "mean_difference": -26.0, "mean_absolute_difference_as_percent_of_the_mean_size": 7.5, "mean_absolute_difference_in_changes_between_members_as_percent_of_their_mean_size": 25.8}}}, {"quantity": "the film's gap, in eV", "methods_and_checks": ["Single points, in VASP unless another code is named, on r²SCAN+rVV10 structures that the learned potential PET-MAD searched, at 0 K with static nuclei. One-shot HSE06 is HSE06's energy and levels on r²SCAN+rVV10's orbitals, without self-consistency. The crystals' ionisation energies in HSE06, one-shot or self-consistent, against 9 from photoemission on oxides and GaN: 7% off on average (our mark is 10%), and 3 are too large in size; the changes between them are 71% off (mark 50%), and 24 of 27 go the right way. This missed our marks. A search with twice the effort, from another seed, found a lower form, by over 0.02 J/m², in 3 of 34 films with an ending or moved ions that keep their phase. The largest gain was 0.09 J/m², or 8% of their mean surface energy. The records give the forms so found, but a film with no such start may have missed as much. With hydrogen on the faces, the levels depend on which of several nearly tied arrangements is lowest. In 33 of our first 94 watered films with several forms, those within 0.1 eV of each other differed by over 0.5 eV in the vacuum's step, and by up to 1.9 eV, or 30% of an ionisation energy. One-shot gaps are wider than self-consistent ones by 10% in TiO2, 32% in CeO2, and within 5% of them in our other compounds that had both."], "members": [{"member": "HfO2", "r²SCAN+rVV10": 3.98, "one-shot HSE06": 5.14, "HSE06": 5.02}, {"member": "ZrO2", "r²SCAN+rVV10": 3.78, "one-shot HSE06": 5.03, "HSE06": 5.05}, {"member": "Hf0.5Zr0.5O2", "r²SCAN+rVV10": 3.94, "one-shot HSE06": 5.21, "HSE06": 5.1}], "agreement": {"margin": 0.05, "all methods": {"on_each_member's_sign": {"agree": 3, "disagree": 0}, "on_each_pair's_order": {"agree": 0, "disagree": 0, "too_close_to_tell": 3}}, "one-shot HSE06 against r²SCAN+rVV10": {"on_each_member's_sign": {"agree": 3, "disagree": 0}, "on_each_pair's_order": {"agree": 2, "disagree": 0, "too_close_to_tell": 1}, "mean_difference": 1.23, "mean_absolute_difference_as_percent_of_the_mean_size": 31.5, "mean_absolute_difference_in_changes_between_members_as_percent_of_their_mean_size": 55.0}, "HSE06 against r²SCAN+rVV10": {"on_each_member's_sign": {"agree": 3, "disagree": 0}, "on_each_pair's_order": {"agree": 0, "disagree": 0, "too_close_to_tell": 3}, "mean_difference": 1.16, "mean_absolute_difference_as_percent_of_the_mean_size": 29.7, "mean_absolute_difference_in_changes_between_members_as_percent_of_their_mean_size": 115.0}}}, {"quantity": "the crystal's ionisation energy through the film's faces, as their mean, in eV", "methods_and_checks": ["Single points, in VASP unless another code is named, on r²SCAN+rVV10 structures that the learned potential PET-MAD searched, at 0 K with static nuclei. One-shot HSE06 is HSE06's energy and levels on r²SCAN+rVV10's orbitals, without self-consistency. The crystals' ionisation energies in HSE06, one-shot or self-consistent, against 9 from photoemission on oxides and GaN: 7% off on average (our mark is 10%), and 3 are too large in size; the changes between them are 71% off (mark 50%), and 24 of 27 go the right way. This missed our marks. A search with twice the effort, from another seed, found a lower form, by over 0.02 J/m², in 3 of 34 films with an ending or moved ions that keep their phase. The largest gain was 0.09 J/m², or 8% of their mean surface energy. The records give the forms so found, but a film with no such start may have missed as much. With hydrogen on the faces, the levels depend on which of several nearly tied arrangements is lowest. In 33 of our first 94 watered films with several forms, those within 0.1 eV of each other differed by over 0.5 eV in the vacuum's step, and by up to 1.9 eV, or 30% of an ionisation energy. One-shot gaps are wider than self-consistent ones by 10% in TiO2, 32% in CeO2, and within 5% of them in our other compounds that had both."], "members": [{"member": "HfO2", "r²SCAN+rVV10": 6.84, "one-shot HSE06": 7.6, "HSE06": 7.55}, {"member": "ZrO2", "r²SCAN+rVV10": 6.76, "one-shot HSE06": 7.51, "HSE06": 7.47}, {"member": "Hf0.5Zr0.5O2", "r²SCAN+rVV10": 6.77, "one-shot HSE06": 7.52, "HSE06": 7.47}], "agreement": {"margin": 0.05, "all methods": {"on_each_member's_sign": {"agree": 3, "disagree": 0}, "on_each_pair's_order": {"agree": 2, "disagree": 0, "too_close_to_tell": 1}}, "one-shot HSE06 against r²SCAN+rVV10": {"on_each_member's_sign": {"agree": 3, "disagree": 0}, "on_each_pair's_order": {"agree": 2, "disagree": 0, "too_close_to_tell": 1}, "mean_difference": 0.753, "mean_absolute_difference_as_percent_of_the_mean_size": 11.1, "mean_absolute_difference_in_changes_between_members_as_percent_of_their_mean_size": 12.5}, "HSE06 against r²SCAN+rVV10": {"on_each_member's_sign": {"agree": 3, "disagree": 0}, "on_each_pair's_order": {"agree": 2, "disagree": 0, "too_close_to_tell": 1}, "mean_difference": 0.707, "mean_absolute_difference_as_percent_of_the_mean_size": 10.4, "mean_absolute_difference_in_changes_between_members_as_percent_of_their_mean_size": 12.5}}}, {"quantity": "the mean surface stress, in N/m", "methods_and_checks": ["Single points, in VASP unless another code is named, on r²SCAN+rVV10 structures that the learned potential PET-MAD searched, at 0 K with static nuclei. One-shot HSE06 is HSE06's energy and levels on r²SCAN+rVV10's orbitals, without self-consistency. It hasn't been checked against measurements. A search with twice the effort, from another seed, found a lower form, by over 0.02 J/m², in 3 of 34 films with an ending or moved ions that keep their phase. The largest gain was 0.09 J/m², or 8% of their mean surface energy. The records give the forms so found, but a film with no such start may have missed as much."], "members": [{"member": "HfO2", "r²SCAN+rVV10": 0.82}, {"member": "ZrO2", "r²SCAN+rVV10": 1.01}, {"member": "Hf0.5Zr0.5O2", "r²SCAN+rVV10": 0.88}]}, {"quantity": "the vacuum's level beside the polarisation's negative face, over that beside its positive one, in eV", "methods_and_checks": ["Single points, in VASP unless another code is named, on r²SCAN+rVV10 structures that the learned potential PET-MAD searched, at 0 K with static nuclei. One-shot HSE06 is HSE06's energy and levels on r²SCAN+rVV10's orbitals, without self-consistency. It hasn't been checked against measurements. A search with twice the effort, from another seed, found a lower form, by over 0.02 J/m², in 3 of 34 films with an ending or moved ions that keep their phase. The largest gain was 0.09 J/m², or 8% of their mean surface energy. The records give the forms so found, but a film with no such start may have missed as much. With hydrogen on the faces, the levels depend on which of several nearly tied arrangements is lowest. In 33 of our first 94 watered films with several forms, those within 0.1 eV of each other differed by over 0.5 eV in the vacuum's step, and by up to 1.9 eV, or 30% of an ionisation energy."], "members": [{"member": "HfO2", "r²SCAN+rVV10": -0.27, "r²SCAN": -0.28, "PBEsol": -0.27, "LDA": -0.26}, {"member": "ZrO2", "r²SCAN+rVV10": -0.11, "r²SCAN": -0.12, "PBEsol": -0.12, "LDA": -0.12}, {"member": "Hf0.5Zr0.5O2", "r²SCAN+rVV10": -0.26, "r²SCAN": -0.27, "PBEsol": -0.27, "LDA": -0.27}], "agreement": {"margin": 0.05, "all methods": {"on_each_member's_sign": {"agree": 3, "disagree": 0}, "on_each_pair's_order": {"agree": 2, "disagree": 0, "too_close_to_tell": 1}}, "r²SCAN against r²SCAN+rVV10": {"on_each_member's_sign": {"agree": 3, "disagree": 0}, "on_each_pair's_order": {"agree": 2, "disagree": 0, "too_close_to_tell": 1}, "mean_difference": -0.01, "mean_absolute_difference_as_percent_of_the_mean_size": 4.7, "mean_absolute_difference_in_changes_between_members_as_percent_of_their_mean_size": 0.0}, "PBEsol against r²SCAN+rVV10": {"on_each_member's_sign": {"agree": 3, "disagree": 0}, "on_each_pair's_order": {"agree": 2, "disagree": 0, "too_close_to_tell": 1}, "mean_difference": -0.00667, "mean_absolute_difference_as_percent_of_the_mean_size": 3.1, "mean_absolute_difference_in_changes_between_members_as_percent_of_their_mean_size": 6.3}, "LDA against r²SCAN+rVV10": {"on_each_member's_sign": {"agree": 3, "disagree": 0}, "on_each_pair's_order": {"agree": 2, "disagree": 0, "too_close_to_tell": 1}, "mean_difference": -0.00333, "mean_absolute_difference_as_percent_of_the_mean_size": 4.7, "mean_absolute_difference_in_changes_between_members_as_percent_of_their_mean_size": 12.5}}}, {"quantity": "the polar shift in the film's middle, as a percentage of the crystal's", "methods_and_checks": ["Single points, in VASP unless another code is named, on r²SCAN+rVV10 structures that the learned potential PET-MAD searched, at 0 K with static nuclei. One-shot HSE06 is HSE06's energy and levels on r²SCAN+rVV10's orbitals, without self-consistency. It hasn't been checked against measurements. A search with twice the effort, from another seed, found a lower form, by over 0.02 J/m², in 3 of 34 films with an ending or moved ions that keep their phase. The largest gain was 0.09 J/m², or 8% of their mean surface energy. The records give the forms so found, but a film with no such start may have missed as much. With hydrogen on the faces, the levels depend on which of several nearly tied arrangements is lowest. In 33 of our first 94 watered films with several forms, those within 0.1 eV of each other differed by over 0.5 eV in the vacuum's step, and by up to 1.9 eV, or 30% of an ionisation energy."], "members": [{"member": "HfO2", "r²SCAN+rVV10": 109.0}, {"member": "ZrO2", "r²SCAN+rVV10": 110.0}, {"member": "Hf0.5Zr0.5O2", "r²SCAN+rVV10": 109.0}]}]}